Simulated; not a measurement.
{"material": "amorphous Al₀.₈Ta₀.₂O₁.₀₃N₀.₄₄ on 4H-SiC", "family": "amorphous insulators on GaN and silicon carbide", "design": {"channel": "4H-SiC", "host": "Al", "guest": "Ta", "share": 0.2, "nitrogen": 0.3}, "what": "one cell of amorphous Al₀.₈Ta₀.₂O₁.₀₃N₀.₄₄", "formula": "Al40Ta10N22O52", "method": "Quenched from the melt with the learned potential PET-MAD, which also gave the vibrations, and relaxed with its cell in r²SCAN (our DFT code). The gap with vibrations is from one snapshot, so its difference from the gap at rest is noisy. A gap is at Γ. It passes over one filled level for every 20 anions, and up to as many empty ones that are spread over fewer than ten atoms. The optical permittivity is from r²SCAN in VASP.", "check_against_measurements": {"summary": "Barriers for holes were compared with 18 photoemission values from three groups, mostly of simple oxides on GaN. A change of insulator within one group's values was 0.63 eV off, against 1.03 eV for predicting no change, but among the metal oxides alone it was hardly better than predicting no change. Barriers for electrons failed the same check (1.6 eV off, no better than no change), and oxynitrides, the interface's own dipole and the other properties are unchecked.", "properties": {"barrier for holes": {"bar": "missed, with an error in a change of 0.63 eV, where 0.5 was allowed and predicting no change gives 1.03", "least_change_taken_as_resolved": "0.65 eV"}}, "failed": {"barrier for electrons": "an error in a change of 1.63 eV, against a bar of 0.50 and 1.60 for predicting no change"}}, "known_limit": "Against 12 measured cases on GaN and SiC, ten of this method's conduction edges were within about 0.8 eV, as often high as low. MgO's was about 3 eV too low, and that of an oxide of Al and Ti 1.5 eV too high. So a change in the barrier for electrons between insulators was no better than predicting none.", "caveats": ["By our own rule, a cell is partly crystallised if its cations' strongest Bragg peak is over half a perfect crystal's. Glassy ones have 0.15 to 0.4 of it, and some lie between.", "The hybrid's gaps of these glasses can miss those of real films by about 2 eV either way. Silica's is 9.9 eV against a measured 8.9 (Afanas'ev and Stesmans, 2000), and MgO's barriers on GaN are 2.3 eV for holes and 0.1 for electrons, against a measured 1.2 and 2.8 (Supardan and colleagues, 2019)."], "quench_ps": 13.8, "partly_crystallised": false, "gap_ev": {"r2scan": 3.495, "hse06": 4.349, "dielectric_dependent_pbe0": 5.245, "dielectric_dependent_pbe0_with_vibrations": 4.925}, "cations": {"Al": {"anions_around": 4.35, "median_bond_angstrom": 1.846}, "Ta": {"anions_around": 5.8, "median_bond_angstrom": 1.983}}, "largest_force_left_ev_angstrom": 0.035, "structure_from_learned_potential": {"lattice_angstrom": [[11.252, 0.0, 0.0], [0.0, 11.252, 0.0], [0.0, 0.0, 11.252]], "sites_fractional": [["Ta", 0.8811, 0.7093, 0.1319], ["O", 0.5791, 0.0408, 0.7909], ["N", 0.3337, 0.9126, 0.0783], ["O", 0.6589, 0.6197, 0.8555], ["N", 0.109, 0.4645, 0.1295], ["O", 0.7927, 0.6404, 0.671], ["O", 0.0066, 0.8962, 0.3556], ["Al", 0.2214, 0.735, 0.5851], ["N", 0.8628, 0.4529, 0.7869], ["O", 0.599, 0.2567, 0.6803], ["O", 0.9309, 0.9526, 0.8631], ["N", 0.3261, 0.7909, 0.4675], ["N", 0.9904, 0.304, 0.9422], ["N", 0.5665, 0.7761, 0.6545], ["Al", 0.2659, 0.5328, 0.7088], ["O", 0.8972, 0.1809, 0.7353], ["Al", 0.6211, 0.49, 0.9499], ["Al", 0.5088, 0.6595, 0.7592], ["Ta", 0.575, 0.0361, 0.3692], ["Ta", 0.8436, 0.282, 0.8591], ["O", 0.3341, 0.1655, 0.1675], ["Al", 0.9413, 0.3229, 0.5226], ["Al", 0.7003, 0.9201, 0.137], ["Al", 0.4934, 0.7966, 0.5086], ["Al", 0.2422, 0.058, 0.0931], ["Ta", 0.8417, 0.4988, 0.3249], ["Al", 0.3185, 0.2022, 0.322], ["O", 0.2321, 0.5616, 0.3044], ["N", 0.7476, 0.9212, 0.6994], ["Al", 0.9902, 0.9704, 0.2236], ["Al", 0.9723, 0.4363, 0.055], ["Al", 0.7353, 0.7774, 0.6279], ["O", 0.1439, 0.8156, 0.9061], ["O", 0.1006, 0.0176, 0.1309], ["Ta", 0.2352, 0.207, 0.6363], ["Ta", 0.3201, 0.8274, 0.9345], ["Al", 0.8263, 0.2024, 0.3156], ["N", 0.5829, 0.7091, 0.4033], ["O", 0.139, 0.3102, 0.744], ["O", 0.4202, 0.5472, 0.4558], ["Al", 0.6171, 0.7393, 0.9821], ["N", 0.1358, 0.0893, 0.7513], ["Al", 0.0529, 0.578, 0.512], ["N", 0.9721, 0.7174, 0.7894], ["Ta", 0.7696, 0.9873, 0.852], ["O", 0.1724, 0.2815, 0.2968], ["Al", 0.2415, 0.4106, 0.2199], ["N", 0.7555, 0.1464, 0.9327], ["O", 0.3095, 0.2543, 0.4881], ["N", 0.5851, 0.5083, 0.644], ["Al", 0.4339, 0.8446, 0.1841], ["Al", 0.385, 0.2662, 0.0547], ["O", 0.0019, 0.4528, 0.5962], ["Al", 0.3855, 0.3948, 0.4748], ["Al", 0.7581, 0.4905, 0.6305], ["N", 0.7692, 0.6763, 0.2533], ["O", 0.7926, 0.3367, 0.5863], ["O", 0.9533, 0.1136, 0.2956], ["O", 0.7838, 0.7003, 0.9942], ["Al", 0.414, 0.5713, 0.0035], ["O", 0.0626, 0.7322, 0.53], ["O", 0.6025, 0.4931, 0.2951], ["Al", 0.093, 0.6664, 0.8942], ["Al", 0.9688, 0.8515, 0.4942], ["O", 0.6882, 0.8924, 0.9686], ["O", 0.2404, 0.1748, 0.9731], ["O", 0.2852, 0.0365, 0.5775], ["O", 0.227, 0.0689, 0.3597], ["Al", 0.0926, 0.5863, 0.2401], ["Al", 0.7247, 0.7806, 0.3706], ["O", 0.8632, 0.8861, 0.1435], ["O", 0.4894, 0.1882, 0.9611], ["O", 0.8602, 0.4942, 0.1499], ["O", 0.4863, 0.1773, 0.3397], ["O", 0.7074, 0.156, 0.4235], ["Al", 0.5853, 0.9422, 0.6741], ["O", 0.5879, 0.8012, 0.1389], ["O", 0.7116, 0.3656, 0.9606], ["Al", 0.6624, 0.2651, 0.5362], ["O", 0.1788, 0.8403, 0.6908], ["Al", 0.5306, 0.348, 0.2895], ["N", 0.4785, 0.4668, 0.8722], ["O", 0.3685, 0.201, 0.7415], ["Al", 0.4447, 0.0973, 0.8409], ["O", 0.3735, 0.3691, 0.3119], ["O", 0.9829, 0.9435, 0.6231], ["O", 0.551, 0.3554, 0.4602], ["Ta", 0.5, 0.386, 0.7233], ["N", 0.153, 0.521, 0.8317], ["Al", 0.2045, 0.4903, 0.9969], ["O", 0.4193, 0.6912, 0.228], ["N", 0.882, 0.3399, 0.3717], ["Al", 0.2487, 0.974, 0.7176], ["N", 0.531, 0.9724, 0.5173], ["O", 0.2633, 0.6393, 0.9958], ["Al", 0.5853, 0.5455, 0.4597], ["O", 0.5719, 0.5812, 0.0717], ["O", 0.6973, 0.9256, 0.3063], ["N", 0.0535, 0.1986, 0.5296], ["O", 0.3534, 0.6593, 0.71], ["N", 0.3333, 0.422, 0.0673], ["O", 0.6185, 0.0545, 0.1421], ["O", 0.757, 0.2379, 0.1828], ["O", 0.0427, 0.7142, 0.1688], ["Al", 0.0906, 0.165, 0.3677], ["Al", 0.5853, 0.643, 0.2311], ["N", 0.3577, 0.9582, 0.8313], ["Al", 0.0339, 0.4332, 0.756], ["Al", 0.3147, 0.959, 0.4345], ["O", 0.5336, 0.308, 0.1373], ["Al", 0.1236, 0.2045, 0.8748], ["O", 0.3472, 0.4086, 0.6413], ["N", 0.9897, 0.5624, 0.3651], ["Ta", 0.8465, 0.6231, 0.8407], ["O", 0.972, 0.5848, 0.9773], ["O", 0.7491, 0.5327, 0.4719], ["Ta", 0.6501, 0.2004, 0.0607], ["Al", 0.0341, 0.8686, 0.7714], ["Al", 0.0022, 0.0956, 0.6503], ["O", 0.8163, 0.8015, 0.4932], ["N", 0.4656, 0.724, 0.9191], ["Al", 0.3468, 0.6524, 0.3636], ["O", 0.1976, 0.5744, 0.5736], ["O", 0.4344, 0.9427, 0.309]]}, "structure_after_r2scan": {"lattice_angstrom": [[11.406, 0.055, 0.252], [0.055, 11.13, -0.129], [0.252, -0.129, 11.306]], "sites_fractional": [["Ta", 0.8836, 0.7029, 0.1287], ["O", 0.5836, 0.0401, 0.79], ["N", 0.3431, 0.9104, 0.076], ["O", 0.6725, 0.6017, 0.8545], ["N", 0.1141, 0.4732, 0.1322], ["O", 0.7994, 0.6326, 0.6694], ["O", 0.003, 0.9035, 0.3479], ["Al", 0.2041, 0.7471, 0.5733], ["N", 0.8868, 0.4484, 0.8105], ["O", 0.5934, 0.2568, 0.6735], ["O", 0.9271, 0.9548, 0.8531], ["N", 0.3227, 0.7959, 0.468], ["N", 0.9968, 0.2918, 0.9589], ["N", 0.5706, 0.7755, 0.6461], ["Al", 0.2655, 0.5458, 0.7109], ["O", 0.9011, 0.1888, 0.7366], ["Al", 0.628, 0.4802, 0.9488], ["Al", 0.5099, 0.6627, 0.7509], ["Ta", 0.5741, 0.0384, 0.3692], ["Ta", 0.8557, 0.2791, 0.8739], ["O", 0.3333, 0.1632, 0.1672], ["Al", 0.9359, 0.3254, 0.5278], ["Al", 0.7029, 0.9167, 0.1354], ["Al", 0.491, 0.8012, 0.5082], ["Al", 0.2473, 0.0541, 0.0896], ["Ta", 0.8437, 0.4989, 0.3261], ["Al", 0.315, 0.2044, 0.3214], ["O", 0.2269, 0.568, 0.311], ["N", 0.7508, 0.9127, 0.6977], ["Al", 0.9894, 0.9707, 0.2144], ["Al", 0.9846, 0.4371, 0.0563], ["Al", 0.7369, 0.7692, 0.6242], ["O", 0.1624, 0.8027, 0.9168], ["O", 0.1058, 0.014, 0.1261], ["Ta", 0.2426, 0.2064, 0.6418], ["Ta", 0.3305, 0.8178, 0.9336], ["Al", 0.8244, 0.2044, 0.3126], ["N", 0.577, 0.7113, 0.397], ["O", 0.1439, 0.3099, 0.751], ["O", 0.4121, 0.5517, 0.4572], ["Al", 0.6222, 0.7323, 0.9823], ["N", 0.1349, 0.0911, 0.7505], ["Al", 0.0498, 0.5791, 0.5161], ["N", 0.9728, 0.7153, 0.7855], ["Ta", 0.7649, 0.9841, 0.8496], ["O", 0.1706, 0.2842, 0.2983], ["Al", 0.2405, 0.4126, 0.2203], ["N", 0.7575, 0.1424, 0.935], ["O", 0.3055, 0.2563, 0.4897], ["N", 0.572, 0.5154, 0.6491], ["Al", 0.4367, 0.8461, 0.1836], ["Al", 0.3868, 0.2629, 0.0548], ["O", 0.0064, 0.4519, 0.5997], ["Al", 0.3807, 0.3978, 0.4775], ["Al", 0.7337, 0.5007, 0.6181], ["N", 0.7675, 0.6727, 0.2503], ["O", 0.7846, 0.3496, 0.5926], ["O", 0.9536, 0.1186, 0.2874], ["O", 0.7825, 0.6955, 0.9965], ["Al", 0.4249, 0.5605, 0.0059], ["O", 0.0565, 0.7384, 0.5187], ["O", 0.5912, 0.4928, 0.2906], ["Al", 0.087, 0.6726, 0.8889], ["Al", 0.9602, 0.8556, 0.482], ["O", 0.6911, 0.8882, 0.9677], ["O", 0.2469, 0.1684, 0.9703], ["O", 0.2849, 0.0348, 0.5802], ["O", 0.2248, 0.0702, 0.3612], ["Al", 0.0914, 0.5933, 0.2468], ["Al", 0.7201, 0.78, 0.3679], ["O", 0.8636, 0.885, 0.1384], ["O", 0.4919, 0.1783, 0.9633], ["O", 0.8699, 0.4924, 0.1533], ["O", 0.4836, 0.1804, 0.3393], ["O", 0.7037, 0.1588, 0.4219], ["Al", 0.5923, 0.9418, 0.6699], ["O", 0.5902, 0.7989, 0.1393], ["O", 0.7195, 0.3607, 0.971], ["Al", 0.6607, 0.2729, 0.5321], ["O", 0.1643, 0.8428, 0.6915], ["Al", 0.5252, 0.3458, 0.2883], ["N", 0.4889, 0.4472, 0.8798], ["O", 0.372, 0.2009, 0.7426], ["Al", 0.4445, 0.0907, 0.8415], ["O", 0.369, 0.3706, 0.3144], ["O", 0.9776, 0.9498, 0.6106], ["O", 0.5466, 0.3616, 0.4605], ["Ta", 0.4918, 0.3823, 0.725], ["N", 0.1577, 0.5256, 0.8387], ["Al", 0.214, 0.4995, 0.0008], ["O", 0.4194, 0.6924, 0.2282], ["N", 0.8752, 0.3407, 0.3789], ["Al", 0.245, 0.9697, 0.7233], ["N", 0.5354, 0.974, 0.5173], ["O", 0.2886, 0.6382, 0.0024], ["Al", 0.5737, 0.5475, 0.4498], ["O", 0.5751, 0.5775, 0.0697], ["O", 0.6966, 0.9252, 0.3044], ["N", 0.0474, 0.2003, 0.5261], ["O", 0.3573, 0.6638, 0.7231], ["N", 0.3344, 0.4195, 0.07], ["O", 0.6182, 0.0506, 0.1434], ["O", 0.7481, 0.2374, 0.1878], ["O", 0.0364, 0.7186, 0.1789], ["Al", 0.087, 0.1655, 0.3656], ["Al", 0.5832, 0.643, 0.2283], ["N", 0.3592, 0.9508, 0.8242], ["Al", 0.0455, 0.4362, 0.7554], ["Al", 0.3108, 0.9622, 0.4323], ["O", 0.5293, 0.3074, 0.136], ["Al", 0.127, 0.2013, 0.8827], ["O", 0.3422, 0.4133, 0.645], ["N", 0.9857, 0.5613, 0.3719], ["Ta", 0.8496, 0.6153, 0.842], ["O", 0.9746, 0.5948, 0.9844], ["O", 0.7337, 0.5378, 0.4653], ["Ta", 0.648, 0.1972, 0.064], ["Al", 0.0113, 0.8683, 0.7451], ["Al", 0.0062, 0.1021, 0.6489], ["O", 0.8134, 0.797, 0.4859], ["N", 0.4812, 0.7193, 0.9127], ["Al", 0.3447, 0.6553, 0.3628], ["O", 0.1898, 0.587, 0.584], ["O", 0.4347, 0.9454, 0.3119]]}, "run_times": ["r²SCAN and HSE06 on the channel's crystal in our DFT code (8 atoms): 8 s on 16 vCPUs (Intel Xeon).", "melt, quench and vibrations of the glass with PET-MAD, 6 runs (124 atoms): 1,447 to 2,969 s each on 4 vCPUs (AMD EPYC, Intel Xeon).", "r²SCAN relaxation of the glass in our DFT code, 6 runs (124 atoms): 141 to 266 s each on 16 vCPUs (AMD EPYC, Intel Xeon).", "levels of the glass in our DFT code, once with HSE06 and twice with dielectric-dependent PBE0, 6 runs (124 atoms): 169 to 271 s each on 16 vCPUs (AMD EPYC).", "melt and quench of the insulator on the channel with PET-MAD, 10 runs (290 atoms): 763 to 2,553 s each on 16 vCPUs (AMD EPYC, Intel Xeon).", "r²SCAN relaxation of the stack in our DFT code, 10 runs (386 atoms): 167 to 504 s each on 16 vCPUs (AMD EPYC, Intel Xeon)."]}